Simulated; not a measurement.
{"formula": "CuZrI6", "space_group": "C2", "property": "magnetic ground state among collinear orders", "method": {"name": "r²SCAN+rVV10", "program": "dft", "known_error": "On insulators without a U in our tests, it told rightly whether a magnet has a net moment or is an antiferromagnet in 124 of 135, missed measured ordered moments by 0.4 μB on average, and gave an order to 9 of 22 that really have none. Its competing phases and elements may have used any of our builds. Put on one zero, their energies agreed within 0.13 meV per atom in nine of ten, but about one magnetic run in fifty ended in another state."}, "notes": ["The moments are spins alone, and a site's is that within a sphere whose radius is about 0.4 of its atom's shortest bond.", "A label such as I1 counts that element's sites, in the structure's order.", "The values with spin–orbit coupling rest on a further run, with no atom moved and the spins started along c. All the others leave it out.", "r²SCAN binds monovalent Cu in halides too weakly against divalent Cu and the metal, by 0.3 to 0.5 eV for each Cu atom in our tests against measurement. So it makes the real CuCl, CuBr and CuI unstable, and halides with less Cu too stable.", "The ground state's band edges weren't searched for again with spin–orbit coupling, so its gap with that may be too wide. The ground state's two gaps alone don't show whether spin–orbit coupling has inverted the bands.", "Without a U, the gap in r²SCAN+rVV10 of a compound with moments on an open d shell can be several times too narrow.", "With spin–orbit coupling a gap in r²SCAN+rVV10 is usually too narrow, unless the bands are inverted, so it needn't be nearer the real one than the gap without."], "caution": "Some of these results are doubtful; see the notes after them.", "values": {"magnetic_order": "antiferromagnetic", "kind_of_order_is_decided_in_this_method": true, "net_moment_μB_per_formula_unit": 0.0, "site_moments_μB": {"Cu": [0.35, -0.35], "I1": [0.07, -0.07], "I3": [0.08, -0.08]}, "with_spin_orbit": {"sizes_of_spin_moments_μB": {"Cu": 0.32}}, "without_it_on_the_same_k_points": {"sizes_of_spin_moments_μB": {"Cu": 0.34}}, "list_of_orders": [{"order": "the ground state's order (spins opposed in none of the Cu–Cu pairs at 6.88 Å, none at 7.16 Å and all at 7.29 Å)", "energy_meV_per_magnetic_atom": -2.7}, {"order": "spins opposed in all of the Cu–Cu pairs at 6.88 Å, none at 7.16 Å and all at 7.29 Å", "energy_meV_per_magnetic_atom": -1.5}, {"order": "spins opposed in none of the Cu–Cu pairs at 6.88 Å, all at 7.16 Å and half at 7.29 Å", "energy_meV_per_magnetic_atom": -1.1}, {"order": "spins opposed in all of the Cu–Cu pairs at 6.88 Å, all at 7.16 Å and half at 7.29 Å", "energy_meV_per_magnetic_atom": -0.3}, {"order": "parallel spins", "energy_meV_per_magnetic_atom": 0}]}, "structure": {"cell": {"a": 7.156, "b": 12.704, "c": 6.88, "beta": 100.87}, "sites": [["Cu", "2a", 0, 0, 0], ["Zr", "2b", 0, 0.1048, 0.5], ["I", "4c", 0.198, 0.9315, 0.7516], ["I", "4c", 0.2231, 0.25, 0.7316], ["I", "4c", 0.2209, 0.5809, 0.7484]], "relaxed_in": "r²SCAN+rVV10", "starting_structure": "a calculated one, made by putting other elements into a structure from the Materials Project or the Crystallography Open Database and relaxing it with the learned potential PET-OMat"}, "ground_state": {"method": "r²SCAN+rVV10", "program": "dft", "energy_above_hull_meV_per_atom": 35}, "notes_on_the_results": {"notes": ["By their coarse meshes of k-points, the list's energies can be several meV off.", "Spins are parallel out to 7.16 Å, and opposed in all of the Cu–Cu pairs at 7.29 Å and in none at 8.94 Å. The spins form alternating (010) layers, 6.4 Å apart. With its spins parallel, the net moment is 1.00 μB per formula unit, which counts the spin outside the spheres too.", "This is the lowest state found from 11 collinear starts. The list's distances and energies, per Cu, are from rougher runs with fewer k-points, on the structure relaxed from parallel spins. With the full k-points, and relaxed only where that promised a gain, this state lies 2.5 meV per Cu below parallel spins. Relaxing this order promised next to no gain, so its structure is the one to which the parallel start relaxed. The list leaves out further states, from +0.8 up."]}}